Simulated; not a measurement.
{"formula": "AgZn2Ga", "space_group": "Imm2", "property": "electric field gradients and quadrupole couplings", "method": {"name": "r²SCAN", "program": "dft", "known_error": "In our tests on 74 crystals, 83 quadrupole couplings of various elements lay typically 10% from the measured ones, and within 25% four times in five, though small ones can be far off."}, "notes": ["The gradients are for atoms at rest. Vzz is the tensor's principal value of largest size. A coupling is the size of eQVzz/h, for the isotope's tabulated quadrupole moment Q (Stone, IAEA, INDC(NDS)-0833, 2021)."], "caution": "Some of these results are doubtful; see the notes after them.", "values": {"sites": {"Ag": {"Vzz_1e21_V_per_m2": -0.92, "asymmetry": 0.2}, "Zn": {"Vzz_1e21_V_per_m2": -1.24, "asymmetry": 0.77, "isotope": "67Zn", "quadrupole_coupling_size_MHz": 3.65, "highest_NQR_line_MHz": 1.0}, "Ga": {"Vzz_1e21_V_per_m2": 2.11, "asymmetry": 0.54, "Vzz_axis": "along a (towards a neighbouring Ga)", "isotope": "69Ga", "quadrupole_coupling_size_MHz": 8.74, "highest_NQR_line_MHz": 4.57}}}, "structure": {"cell": {"a": 2.889, "b": 8.964, "c": 4.838}, "sites": [["Ag", "2a", 0, 0, 0], ["Zn", "4d", 0, 0.2527, 0.318], ["Ga", "2b", 0, 0.5, 0.9938]], "relaxed_in": "r²SCAN", "starting_structure": "a calculated one from the Alexandria database"}, "ground_state": {"method": "r²SCAN", "program": "dft", "energy_above_hull_meV_per_atom": 83, "magnetic_order": "none"}, "notes_on_the_results": {"notes": ["By Löwdin's projections, Ga's p orbital along the axis of Vzz holds 0.81 electrons, and the two across it 1.07 each on average. These counts move charge from anions to cations, so they compare only between sites with like neighbours, and to about 0.03 electron. In our tests such counts followed large changes of a gradient, but not always those of about 10%.", "At Ag and Zn, a coarser mesh of k-points may change the gradient by up to a quarter, or by 0.04 × 10²¹ V/m² where it is small."]}, "run_times": {"this_property": ["r²SCAN single point with electric field gradients, 2 runs (4 atoms): 11 s (6,480 k-points) and 24 s (16,464 k-points) on 16 vCPUs (AMD EPYC).", "r²SCAN single point (4 atoms, 3,645 k-points): 90 s on 4 vCPUs (Intel Xeon).", "Together these used 15 vCPU-minutes."]}}